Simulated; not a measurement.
{"formula": "PdAu6", "space_group": "R-3m", "property": "orbital make-up of the electronic states", "method": {"name": "r²SCAN, with Löwdin's projections of the states", "program": "our DFT code", "known_error": "In our tests on 61 crystals, our DFT code and VASP agreed within 0.05 eV on a centre and 1 point on a share nine times in ten, but another choice of orbitals often changes a share by 10 to 60% of itself, and typically moves a centre by 0.1 eV, or by 0.3 for an early metal's d and 0.7 for a metal's p."}, "notes": ["Our DFT code projects the states on free atoms' orbitals, made orthogonal by Löwdin's method, and our own script averages over energy, so counts and shares are approximate.", "A shell's centre is the mean energy of the middle 80% of its filled states, over all its element's atoms, and its marks are the means around their 10% and 90% points. Its count includes its share of the bonds, so a formally empty shell has one too.", "Energies are from the Fermi level, and states are counted down to −12 eV. A shell may have gaps between its marks, so its centre is a mean and needn't be a level. Weight in a distant band can pull a mark far out, and the centre too.", "Densities of states are of both spins, and are converged to about 5%, except beside narrow peaks and in dips. Those at the Fermi level are averaged over about 0.1 eV, so beside a steep edge they take in its tail.", "These states are calculated without spin–orbit coupling, which would split Au 5d."], "caution": "Some of these results are doubtful; see the notes after them.", "values": {"filled_shells": {"Pd 4d": {"electrons_per_atom": 9.5, "centre_eV": -2.18, "lower_mark_eV": -5.0, "upper_mark_eV": -1.1}, "Au 5d": {"electrons_per_atom": 9.8, "centre_eV": -4.2, "lower_mark_eV": -6.2, "upper_mark_eV": -2.2}}, "states_at_the_fermi_level_per_eV_per_atom": 0.28, "mean_states_per_eV_per_atom_in_ranges_from_the_fermi_level": {"−1.5 to 0 eV": 0.61, "−0.3 to 0 eV": 0.28, "0 to 0.3 eV": 0.29, "0 to 1.5 eV": 0.27}, "shares_at_the_fermi_level_percent": {"Au 5d": 24, "Pd 4d": 17, "the rest": 58}, "states_at_the_fermi_level_per_eV_per_atom_of_its_element": {"Pd 4d": 0.34, "Au 5d": 0.08}}, "structure": {"cell": {"a": 4.597, "c": 19.765}, "sites": [["Pd", "3a", 0, 0, 0], ["Au", "6c", 0, 0, 0.1417], ["Au", "6c", 0, 0, 0.2857], ["Au", "6c", 0, 0, 0.4269]], "relaxed_in": "r²SCAN", "starting_structure": "a calculated one from the Alexandria database"}, "ground_state": {"method": "r²SCAN", "program": "our DFT code", "energy_above_hull_meV_per_atom": 25, "magnetic_order": "none"}, "notes_on_the_results": {"notes": ["Within 1.5 eV of the Fermi level the density of states, per eV and atom and averaged over about 0.1 eV, is highest (1.92) at the lower end of that range. Within 1.5 eV of the Fermi level it is lowest (0.21) at −0.50 eV.", "The rest of the states lies in shells that aren't named, such as most elements' outer s, or in no orbital, as between the atoms. At the Fermi level it is so large that the named shells are a poor description. Most metals' empty p shells aren't projected on, so their neighbours' counts and shares take in part of that weight."]}, "run_times": {"this_property": ["Our DFT code, r²SCAN single point with density of states (7 atoms, 9×9×9 k-mesh, 17×17×17 k-mesh for the density of states): 21 s on 16 vCPUs (AMD EPYC)."]}}